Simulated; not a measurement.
{"formula": "CaTaO2N", "space_group": "Pmc2_1", "property": "elastic stiffness", "method": {"name": "r²SCAN, from the stresses under strains of about 1% with the atoms relaxed, at 0 K", "program": "dft", "known_error": "In our tests of r²SCAN on semiconductors and insulators without moments, the bulk modulus was typically 6% from the measured one (167 crystals), and the shear modulus 4%, mostly too high (57)."}, "notes": ["The constants are the independent ones, in Voigt's notation, with x along a and y in the plane of a and b.", "The first three moduli are a polycrystal's, as Hill's means of Reuss's and Voigt's bounds, and they give the sound speeds and the Debye temperature. The hydrostatic bulk modulus is a single crystal's, in the limit of zero pressure. The minimum conductivity is Cahill's estimate of what vibrations alone would carry in the same solid fully disordered, at high temperature, and isn't the crystal's.", "An elastically stable crystal can still have unstable vibrations.", "The values leave out spin–orbit coupling.", "The remaining notes are on the crystal's structure and ground state.", "The gap in r²SCAN is typically 20 to 30% too narrow, by our tests."], "caution": "The crystal's structure or ground state is in some doubt; see the notes after the results.", "structure": {"cell": {"a": 7.788, "b": 5.559, "c": 5.667}, "sites": [["Ca", "2a", 0, 0.2352, 0], ["Ca", "2b", 0.5, 0.2565, 0.0825], ["Ta", "4c", 0.2543, 0.2645, 0.5469], ["O", "2a", 0, 0.329, 0.5475], ["O", "2b", 0.5, 0.1531, 0.5026], ["O", "4c", 0.2034, 0.0378, 0.2348], ["N", "4c", 0.2953, 0.4643, 0.8154]], "relaxed_in": "r²SCAN", "starting_structure": "a calculated one from the Materials Project"}, "values": {"bulk_modulus_GPa": 169, "shear_modulus_GPa": 106, "young_modulus_GPa": 263, "poisson_ratio": 0.24, "elastically_stable": true, "elastic_constants_GPa": {"C11": 378, "C12": 97.2, "C13": 92.1, "C22": 303, "C23": 88.3, "C33": 297, "C44": 82.0, "C55": 116, "C66": 104}, "density_g_per_cm3": 7.23, "hydrostatic_bulk_modulus_GPa": 168, "bulk_modulus_bounds_GPa": [168, 170], "shear_modulus_bounds_GPa": [105, 107], "universal_anisotropy_index": 0.13, "bulk_over_shear_modulus": 1.6, "young_moduli_along_x_y_z_GPa": [332, 263, 259], "linear_compressibilities_along_x_y_z_per_TPa": [1.54, 2.15, 2.25], "longitudinal_sound_speed_km_per_s": 6.55, "transverse_sound_speed_km_per_s": 3.83, "mean_sound_speed_km_per_s": 4.25, "debye_temperature_K": 548, "minimum_lattice_thermal_conductivity_W_per_m_K": 1.5}, "ground_state": {"method": "r²SCAN", "program": "dft", "energy_above_hull_meV_per_atom": 1, "magnetic_order": "none"}, "notes_on_the_results": {"notes": ["The remaining notes are on the crystal's structure and ground state.", "Learned potentials relaxed some other structures of this formula and put them higher, and DFT didn't calculate them, so one may still be lower."]}, "run_times": {"this_property": ["r²SCAN relaxation in a fixed cell for the elastic constants, 4 runs (20 atoms, 72 k-points): from 43 s (5 steps) to 1.8 min (6 steps) on 4 vCPUs (Intel Xeon), summing to 5.0 min.", "r²SCAN relaxation in a fixed cell for the elastic constants, 3 runs (20 atoms, 72 k-points): from 17 s to 21 s (both of those: 6 steps) on 16 vCPUs (AMD EPYC), summing to 59 s.", "Together these used 36 vCPU-minutes."]}}